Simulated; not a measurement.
{"formula": "Ta4Co5As5", "space_group": "I-4", "property": "point defect", "of": {"defect": "Ta vacancy"}, "method": {"name": "r²SCAN supercell at one k-point, searched from several starting structures in PBEsol, corrected for its size, and set against HSE06's band edges", "program": "VASP 6.6.1, with our DFT code for the band edges and the permittivity, and pydefect 0.10.1 for the correction"}, "notes": ["The remaining notes are on the crystal's structure and ground state.", "The gap in r²SCAN is typically 20 to 30% too narrow, by our tests."], "caution": "Some of these results are doubtful; see the notes after them.", "structure": {"cell": {"a": 8.854, "c": 5.656}, "sites": [["Ta", "8g", 0.0979, 0.2003, 0.2517], ["Co", "2a", 0, 0, 0], ["Co", "8g", 0.1061, 0.7095, 0.4876], ["As", "2c", 0, 0.5, 0.25], ["As", "8g", 0.0946, 0.2124, 0.7512]], "relaxed_in": "r²SCAN", "starting_structure": "a calculated one from the Open Quantum Materials Database"}, "values": {"host_band_gap_eV": 1.89, "stable_charges": null, "transition_levels": [{"charges": "0/-1", "above_valence_band_eV": null, "below_conduction_band_eV": null}, {"charges": "-1/-2", "above_valence_band_eV": 1.13, "below_conduction_band_eV": 0.76}, {"charges": "-2/-3", "above_valence_band_eV": 1.64, "below_conduction_band_eV": 0.24}], "formation_energy_with_fermi_level_at_valence_band_top_eV": {"0": null, "-1": 2.52, "-2": 3.64, "-3": 5.29}, "formation_energy_with_fermi_level_in_mid_gap_eV": null, "growth_for_these_energies": {"favours_the_defect": "most", "chemical_potentials_from_elements_at_0_K_eV": {"Ta": -1.03}, "in_equilibrium_with": ["elemental Co", "solid CoAs₂ from the Materials Project"]}, "opposite_growth": {"chemical_potentials_from_elements_at_0_K_eV": {"Ta": -0.37}, "in_equilibrium_with": ["solid TaAs from the Materials Project", "solid TaCo from the Materials Project"], "adds_to_formation_energy_eV": 0.66}, "unpaired_electrons": {"-1": 4, "-2": 3, "-3": 2}, "capture_of_a_carrier": {"charge_before": -2, "captures": "hole", "zero_phonon_line_eV": 1.13, "relaxation_energy_eV": 0.16, "mean_phonon_energy_meV": 26, "huang_rhys_factor": 6.0, "classical_barrier_to_nonradiative_capture_eV": 1.49, "emission_peak_if_radiative_eV": 0.97, "emission_width_at_300_K_eV": 0.22}}, "ground_state": {"method": "r²SCAN", "program": "our DFT code", "energy_above_hull_meV_per_atom": 0, "magnetic_order": "none"}, "notes_on_the_results": {"notes": ["Charges from +3 to −3 were calculated, in a supercell of 56 atoms whose images lie 10.5 Å apart. There, at one mean-value k-point, away from Γ, VASP relaxed 19 defect structures with PBEsol, and then, with r²SCAN, the best at each charge that the defect held. A relaxation stops, often at its first step in the second functional, once it is predicted to gain under 4 meV more in the first or 8 meV in the second, and that gain is counted. One that runs out of steps may have up to 50 meV left. The size correction (after Kumagai and Oba) uses a static permittivity of 25.", "Aligned by the mean electrostatic potential, HSE06's valence-band top lies 0.51 eV below r²SCAN's, and its conduction-band bottom 0.03 eV above r²SCAN's, whose gap is 1.34 eV with the supercell's settings. These values leave out spin–orbit coupling, which narrows the ground state's gap by 0.02 eV. Unless it is said below, a deep level stays put while those edges move, so its depth changes by that edge's shift.", "The level (0/−1) isn't given: a further hole may well be held like the one before it, but this method can't show how deeply.", "At a charge of +2, with one unpaired electron and 77% of the atoms' spin on six Co, its 4 nearest Co (at first 2.38 to 2.43 Å away) move by under 0.05 Å on average, and its 6 nearest As (at first 2.79 to 2.90 Å away) move by under 0.05 Å on average. At a charge of −1, with four unpaired electrons and 83% of the atoms' spin on four Co, its 4 nearest Co (at first 2.38 to 2.43 Å away) move by under 0.05 Å on average, and its 6 nearest As (at first 2.79 to 2.90 Å away) move by under 0.05 Å on average. At a charge of −2, with three unpaired electrons and 80% of the atoms' spin on three Co, its 4 nearest Co (at first 2.38 to 2.43 Å away) move about 0.05 Å outwards, and its 6 nearest As (at first 2.79 to 2.90 Å away) move about 0.05 Å inwards. At a charge of −3, with two unpaired electrons and 69% of the atoms' spin on two Co, its 4 nearest Co (at first 2.38 to 2.43 Å away) move about 0.05 Å outwards, and its 6 nearest As (at first 2.79 to 2.90 Å away) move about 0.05 Å inwards.", "At a charge of −2 the defect can capture a hole from the valence-band top, which frees 1.13 eV. The atoms then move, by 1.8 amu^½ Å in mass-weighted distance, and give 0.16 eV to phonons, so the emission peaks at 0.97 eV. Of that relaxation, 0.02 eV is the correction for the cell's size, mostly for the ions' polarisation beyond it. The motion and its forces are only those within the cell. By the forces that set off that motion, the phonons' mean energy is 26 meV, and so the Huang–Rhys factor is 6.0. That makes the band 0.15 eV wide at half its height in the cold, and 0.22 eV at 300 K. The two states' parabolas cross 1.5 eV up, which is the classical barrier to capture without light. Any error in HSE06's gap passes into these energies. Stiff modes rule the phonons' mean energy, so the Huang–Rhys factor is a lower bound. In our tests in GaN, this method's emission peaks were 0.15 to 0.9 eV too low.", "That near the conduction-band bottom, and at so high a charge, (−2/−3) may not lie in the gap at all, given the error of the correction for the cell's size.", "These further numbers aren't settled. By r²SCAN's own states, at +3, +2, +1, 0, −1, −2 and −3, (0/−1) lies 0.64 eV inside the valence band, and (+2/−1) lies 0.79 eV above the valence-band top. A carrier in a wide orbital is counted from its band edge there, and moves with it from r²SCAN to HSE06. The energy of so spread a hole depends on the cell. At its one k-point, the perfect crystal's highest filled level lies 0.06 eV below the valence-band top.", "The closed shell at a charge of +1 came out unstable beside a stable open one, from whose structure it wasn't started. So a lower form or spin of it may have been missed, and its energy and levels aren't settled. That charge may be the lowest in mid-gap, so the energy there isn't settled. A separate search, for the crystal's doping limits, found this defect lower, with a formation energy at the valence-band top of −0.46 eV at a charge of +3. So which charges are stable isn't settled, nor is any level or energy that this undercuts. Whether a charge more positive than 0 is stable isn't known, since that turns on an energy that this method can't give.", "These numbers aren't settled, and are only for information. The charges that came out stable are +2, −1, −2 and −3. With the Fermi level at the valence-band top, the formation energy came out at 1.81 eV at a charge of +3, 0.16 eV at +2, 1.53 eV at +1 and 2.42 eV or less at 0. A bound isn't a run's energy, but that of the next charge with a weakly bound carrier added. Counted from the valence-band top, the runs put the level (+2/−1) at 0.79 eV. In mid-gap the formation energy came out at 1.57 eV.", "With the Fermi level less than 0.12 eV below the conduction-band bottom its energy is below zero, so it would form until it had pushed the Fermi level back.", "Each charge's spin was chosen at a k-point that splits degenerate levels, and in PBEsol unless another came close there, so a higher one may be the true one. HSE06 may make the gap of a non-magnetic compound of Co far too wide, as it does pyrite's by over 1 eV, so levels may lie nearer one edge or both than is given. The edges' error also passes into the formation energies of charged states, and of those with a shallow or localised carrier."], "on_the_method": {"known_error": "This sort of defect wasn't checked systematically, but donors' levels deeper than 0.1 eV were 0.4 eV from measured ones on average, and anion vacancies' 0.6 eV; formation energies were 0.5 eV off for Schottky and Frenkel pairs, nearly all in halides, and a like calculation of neutral oxygen vacancies was 0.8 eV off."}}, "run_times": {"this_property": ["Our DFT code, r²SCAN single point (14 atoms, 45 k-points): 15 s on 4 vCPUs (AMD EPYC).", "Our DFT code, HSE06 single point with band energies (14 atoms, 81 k-points, bands at 7 k-points): 3.9 min on 16 vCPUs (AMD EPYC).", "Our DFT code, r²SCAN single point with band energies (14 atoms, 5×5×5 k-mesh, bands at 4 k-points): 26 s on 4 vCPUs (AMD EPYC).", "Our DFT code, r²SCAN DFPT Γ-point phonons, permittivity and Born charges with their ground state (14 atoms, 96 k-points, further k-points of its own for the field's response): 77 s on 16 vCPUs (AMD EPYC).", "pydefect, finite-size charge corrections, 24 runs: 2 to 4 s each on 4 vCPUs (AMD EPYC), summing to 71 s.", "Its runs, timed or not, include those on the perfect crystal, and any on an element, but not those behind its hull of competing phases."]}}